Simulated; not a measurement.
{"formula": "Ba2PtHfO6", "space_group": "Fm-3m", "property": "phonon spectrum", "method": {"name": "harmonic phonons by finite displacements in r²SCAN", "program": "The DFT code for the forces and phonopy 4.13 for the interpolation, with our own scripts for the force constants and sums", "known_error": "In our tests of r²SCAN on insulators without moments, the highest optical frequency at Γ, without any longitudinal shift, was typically 1.3% from the measured one (91 crystals) and the entropy at 298 K 1.2% (62), with nine in ten within about 6 and 4%, but one soft polar mode was 30% too low."}, "notes": ["The force constants are from frozen waves at 3 distinct wavevectors, on a superlattice that is at least 11 Å across.", "The LO–TO splitting is from Born charges and ε∞ found by perturbation theory with r²SCAN.", "The sums over the modes are given whether or not the crystal survives to each temperature, and leave out anharmonicity and thermal expansion.", "An instability between the calculated wavevectors could be missed, as could a weak one to a uniform strain.", "The Debye temperature is that of a Debye spectrum with the same mean frequency, and can lie far from the usual one, which rests on the sound waves.", "The dispersion's lines are in the reciprocal axes of the conventional cell, and run from Γ up to the wave that doubles the primitive cell. A point with * is interpolated, which is least sure for the lowest branches, and can make a real mode imaginary. At ζ = 0 the longitudinal modes have their shift for that direction.", "The values leave out spin–orbit coupling.", "The remaining notes are on the crystal's structure and ground state.", "In our tests on compounds of Rh, Ir, Pd, Pt or Au with oxygen or a halogen, the gap in r²SCAN was typically 30 to 50% narrower than HSE06's, which may itself be too wide.", "With spin–orbit coupling a gap in r²SCAN is usually too narrow, so it needn't be nearer the real one than the gap without."], "structure": {"cell": {"a": 8.187}, "sites": [["Ba", "8c", 0.25, 0.25, 0.25], ["Pt", "4a", 0, 0, 0], ["Hf", "4b", 0.5, 0.5, 0.5], ["O", "24e", 0.2474, 0, 0]], "relaxed_in": "r²SCAN", "starting_structure": "a calculated one from the Alexandria database"}, "values": {"has_imaginary_modes": false, "highest_frequency_cm-1": 792, "optical_frequencies_at_gamma_cm-1": [121, 121, 121, 124, 124, 124, 131, 131, 131, 203, 203, 203, 297, 297, 297, 330, 330, 330, 347, 347, 347, 555, 555, 555, 691, 691, 787], "frequencies_at_zone_boundary_cm-1": {"L": [87, 87, 97, 102, 102, 119, 154, 154, 161, 161, 176, 185, 205, 243, 243, 261, 303, 303, 306, 306, 356, 356, 385, 407, 610, 610, 673, 673, 737, 782], "X": [92, 92, 95, 97, 97, 126, 126, 147, 154, 155, 184, 203, 203, 257, 257, 288, 288, 311, 311, 320, 337, 337, 394, 396, 554, 554, 555, 691, 735, 782]}, "dispersion_cm-1": {"(ζ, 0, 0)": {"ζ = 0": [0, 0, 0, 121, 121, 121, 124, 124, 131, 131, 131, 137, 203, 203, 233, 297, 297, 297, 330, 330, 347, 347, 347, 379, 555, 555, 691, 691, 716, 787], "ζ = 1/2*": [64, 64, 108, 108, 111, 111, 125, 125, 143, 150, 183, 183, 193, 228, 228, 281, 281, 309, 325, 325, 350, 350, 373, 390, 564, 564, 638, 700, 736, 792], "ζ = 1": [92, 92, 95, 97, 97, 126, 126, 147, 154, 155, 184, 203, 203, 257, 257, 288, 288, 311, 311, 320, 337, 337, 394, 396, 554, 554, 555, 691, 735, 782]}, "(ζ, ζ, 0)": {"ζ = 0": [0, 0, 0, 121, 121, 121, 124, 124, 131, 131, 131, 137, 203, 203, 233, 297, 297, 297, 330, 330, 347, 347, 347, 379, 555, 555, 691, 691, 716, 787], "ζ = 1/2*": [79, 80, 98, 106, 109, 127, 131, 153, 156, 161, 182, 191, 197, 231, 241, 281, 283, 308, 316, 326, 346, 347, 388, 400, 572, 600, 662, 664, 735, 789], "ζ = 1": [92, 92, 95, 97, 97, 126, 126, 147, 154, 155, 184, 203, 203, 257, 257, 288, 288, 311, 311, 320, 337, 337, 394, 396, 554, 554, 555, 691, 735, 782]}, "(ζ, ζ, ζ)": {"ζ = 0": [0, 0, 0, 121, 121, 121, 124, 124, 131, 131, 131, 137, 203, 203, 233, 297, 297, 297, 330, 330, 347, 347, 347, 379, 555, 555, 691, 691, 716, 787], "ζ = 1/4*": [59, 59, 95, 108, 114, 114, 135, 135, 135, 160, 160, 164, 213, 213, 221, 284, 300, 300, 322, 322, 352, 352, 366, 395, 578, 578, 686, 686, 723, 788], "ζ = 1/2": [87, 87, 97, 102, 102, 119, 154, 154, 161, 161, 176, 185, 205, 243, 243, 261, 303, 303, 306, 306, 356, 356, 385, 407, 610, 610, 673, 673, 737, 782]}}, "density_of_states": {"bin_width_cm-1": 40, "percent_of_modes": [0, 2, 15, 13, 10, 6, 6, 9, 11, 5, 1, 0, 0, 0, 6, 2, 3, 2, 3, 3]}, "mean_frequency_cm-1": 307, "mean_frequency_by_element_cm-1": {"Ba": 113, "Pt": 203, "Hf": 166, "O": 412}, "debye_temperature_of_the_mean_frequency_K": 589, "widest_gap_cm-1": 147, "branch_groups": [{"branches": 24, "range_cm-1": [0, 407], "kinetic_energy_percent": {"O": 51, "Ba": 25, "Hf": 12, "Pt": 12}}, {"branches": 4, "range_cm-1": [554, 700], "kinetic_energy_percent": {"O": 96}}, {"branches": 1, "range_cm-1": [716, 740], "kinetic_energy_percent": {"O": 98}}, {"branches": 1, "range_cm-1": [782, 792], "kinetic_energy_percent": {"O": 99}}], "zero_point_energy_meV_per_atom": 57.1, "vibrational_free_energy_meV_per_atom": {"50 K": 57, "100 K": 55, "200 K": 43, "298 K": 23, "600 K": -77, "1000 K": -265}, "vibrational_entropy_J_per_K_mol_atoms": {"50 K": 1.7, "100 K": 6.5, "200 K": 15.9, "298 K": 23.4, "600 K": 38.9, "1000 K": 51.1}, "isochoric_heat_capacity_J_per_K_mol_atoms": {"50 K": 4.1, "100 K": 10.2, "200 K": 17.0, "298 K": 20.2, "600 K": 23.5, "1000 K": 24.4}, "isochoric_specific_heat_at_298_K_J_per_g_K": 0.272, "mean_on_site_force_constant_N_per_m": {"Ba": 114, "Pt": 628, "Hf": 361, "O": 195}, "rms_displacement_along_one_axis_at_298_K_Å": {"Ba": 0.072, "Pt": 0.043, "Hf": 0.052, "O": 0.079}, "rms_displacement_along_one_axis_at_0_K_Å": {"Ba": 0.034, "Pt": 0.023, "Hf": 0.026, "O": 0.057}}, "ground_state": {"method": "r²SCAN", "program": "dft", "energy_above_hull_meV_per_atom": 0, "magnetic_order": "none"}, "notes_on_the_results": {"notes": ["The optical frequencies at Γ are without the shift of the longitudinal modes, which takes none above the highest.", "The zone's boundary is listed only where a wave doubles the cell. The softest mode there has 72% of its kinetic energy on Ba and 26% on Hf, and moves the atoms mostly across the wavevector. Ba moves furthest."]}, "run_times": {"this_property": ["r²SCAN single point, 5 runs (10 atoms, 6×6×6 k-mesh): 10 to 31 s each on 4 vCPUs (AMD EPYC), summing to 2.2 min.", "r²SCAN single point, 8 runs (20 atoms, 108 k-points): 16 to 20 s each on 16 vCPUs (AMD EPYC), summing to 2.4 min.", "r²SCAN DFPT permittivity and Born charges with their ground state (10 atoms, 5×5×5 k-mesh, 7×7×7 k-mesh for the density and further k-points of its own for the field's response): 52 s on 4 vCPUs (AMD EPYC).", "phonopy, phonon spectrum and thermal properties from given force constants (10 atoms): 2 s on 4 vCPUs (AMD EPYC).", "phonopy, phonon density of states from given force constants (10 atoms): 2 s on 4 vCPUs (AMD EPYC).", "phonopy, phonon dispersion from given force constants (10 atoms): 1 s on 4 vCPUs (AMD EPYC).", "Together these used 50 vCPU-minutes."]}}